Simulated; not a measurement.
{"formula": "La3CuSn3", "space_group": "C2/m", "property": "orbital make-up of the electronic states", "method": {"name": "r²SCAN, with Löwdin's projections of the states", "program": "our DFT code", "known_error": "In our tests on 61 crystals, our DFT code and VASP agreed within 0.05 eV on a centre and 1 point on a share nine times in ten, but another choice of orbitals often changes a share by 10 to 60% of itself, and typically moves a centre by 0.1 eV, or by 0.3 for an early metal's d and 0.7 for a metal's p."}, "notes": ["Our DFT code projects the states on free atoms' orbitals, made orthogonal by Löwdin's method, and our own script averages over energy, so counts and shares are approximate.", "A shell's centre is the mean energy of the middle 80% of its filled states, over all its element's atoms, and its marks are the means around their 10% and 90% points. Its count includes its share of the bonds, so a formally empty shell has one too.", "Energies are from the Fermi level, and states are counted down to −12 eV, or −17 for La 5d, Sn 5s and Sn 5p. A shell may have gaps between its marks, so its centre is a mean and needn't be a level. Weight in a distant band can pull a mark far out, and the centre too.", "Densities of states are of both spins, and are converged to about 5%, except beside narrow peaks and in dips. Those at the Fermi level are averaged over about 0.1 eV, so beside a steep edge they take in its tail.", "The rest of the states lies in shells that aren't named, such as most elements' outer s, or in no orbital, as between the atoms. Most metals' empty p shells aren't projected on, so their neighbours' counts and shares take in part of that weight.", "The d shell of La is wide enough to take in part of the neighbours' states, so its weight in the filled states and at the Fermi level can be too high.", "The f shell of La is empty in the free atom, so its count is mixed in from other states, and its weight in the filled states and at the Fermi level depends much on the projection.", "These states are calculated without spin–orbit coupling, which would split Sn 5p."], "values": {"filled_shells": {"La 5d": {"electrons_per_atom": 2.2, "centre_eV": -1.77, "lower_mark_eV": -6.1, "upper_mark_eV": -0.2}, "La 4f": {"electrons_per_atom": 0.1, "centre_eV": -1.43, "lower_mark_eV": -4.3, "upper_mark_eV": -0.2}, "Cu 3d": {"electrons_per_atom": 9.7, "centre_eV": -3.05, "lower_mark_eV": -3.4, "upper_mark_eV": -2.4}, "Sn 5s": {"electrons_per_atom": 1.4, "centre_eV": -7.3, "lower_mark_eV": -8.5, "upper_mark_eV": -4.5}, "Sn 5p": {"electrons_per_atom": 2.9, "centre_eV": -2.02, "lower_mark_eV": -4.2, "upper_mark_eV": -0.7}}, "states_at_the_fermi_level_per_eV_per_atom": 0.46, "mean_states_per_eV_per_atom_in_ranges_from_the_fermi_level": {"−1.5 to 0 eV": 0.71, "−0.3 to 0 eV": 0.74, "0 to 0.3 eV": 0.58, "0 to 1.5 eV": 0.72}, "shares_at_the_fermi_level_percent": {"La 5d": 66, "Sn 5p": 21, "La 4f": 5, "Cu 3d": 2, "Sn 5s": 1, "the rest": 5}, "states_at_the_fermi_level_per_eV_per_atom_of_its_element": {"La 5d": 0.7, "La 4f": 0.05, "Cu 3d": 0.071, "Sn 5s": 0.014, "Sn 5p": 0.22}}, "structure": {"cell": {"a": 11.809, "b": 4.678, "c": 15.536, "beta": 110.11}, "sites": [["La", "4i", 0.0341, 0, 0.3876], ["La", "4i", 0.0955, 0, 0.9198], ["La", "4i", 0.2461, 0, 0.2317], ["Cu", "4i", 0.2652, 0, 0.604], ["Sn", "4i", 0.3489, 0, 0.4552], ["Sn", "4i", 0.3725, 0, 0.9228], ["Sn", "4i", 0.4609, 0, 0.7603]], "relaxed_in": "r²SCAN", "starting_structure": "a calculated one from the Alexandria database"}, "ground_state": {"method": "r²SCAN", "program": "our DFT code", "energy_above_hull_meV_per_atom": 33, "magnetic_order": "none"}, "notes_on_the_results": {"notes": ["Within 1.5 eV of the Fermi level the density of states, per eV and atom and averaged over about 0.1 eV, is highest (1.27) at the upper end of that range. Within 1.5 eV of the Fermi level it is lowest (0.38) at −0.55 eV."]}, "run_times": {"this_property": ["Our DFT code, r²SCAN single point with density of states (14 atoms, 8×8×8 k-mesh, 15×15×15 k-mesh for the density of states): 8.9 min on 16 vCPUs (Intel Xeon)."]}}